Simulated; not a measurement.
{"formula": "Ag2BiO3", "space_group": "Pnn2", "property": "large polarons", "method": {"name": "r²SCAN, by Fröhlich's model and Feynman's solution of it, from the band masses, the Born charges and the vibrations at Γ", "program": "dft", "known_error": "In our tests on six simple semiconductors and halides, the electrons' coupling lay within 20% of the value that follows from measurements in five (listed by Devreese, arXiv:cond-mat/0004497) and was half of it in CuCl (whose measured phonon we took from memory), and holes, edges of d or f bands and compounds of Pb, Bi or Po weren't tested."}, "notes": ["Spin–orbit coupling is left out. Where an edge is made of the levels of Bi, other than s levels, it can change that carrier's mass severalfold, and the other values change with the mass.", "Masses are in electron masses, at the polar phonons' energy from each band edge, and α is the Fröhlich coupling. The model leaves out short-range forces, which can trap a carrier whatever its α.", "Here k is in the reciprocal vectors of the cell that is given.", "The remaining notes are on the crystal's structure and ground state.", "r²SCAN puts Cu's and Ag's filled d levels too high, so such a compound's gap is typically 0.8 to 1.5 eV too narrow, and can close."], "caution": "Some of these results are doubtful; see the notes after them.", "values": {"electron_frohlich_coupling": 2.22, "electron_polaron_binding_meV": 86, "electron_polaron_mass_m_e": 3.5, "hole_frohlich_coupling": 1.62, "hole_polaron_binding_meV": 62, "hole_polaron_mass_m_e": 1.7, "mean_longitudinal_polar_phonon_meV": 37}, "structure": {"cell": {"a": 6.041, "b": 6.302, "c": 9.595}, "sites": [["Ag", "4c", 0.0278, 0.2532, 0], ["Ag", "4c", 0.2467, 0.0011, 0.2569], ["Bi", "2a", 0, 0, 0.6459], ["Bi", "2b", 0, 0.5, 0.3554], ["O", "4c", 0.1085, 0.7139, 0.5075], ["O", "4c", 0.1738, 0.6844, 0.1968], ["O", "4c", 0.1969, 0.8214, 0.8186]], "relaxed_in": "r²SCAN", "starting_structure": "a measured one from the Crystallography Open Database"}, "ground_state": {"method": "r²SCAN", "program": "dft", "energy_above_hull_meV_per_atom": 0, "magnetic_order": "none"}, "notes_on_the_results": {"notes": ["ε∞ is 8.43 and ε₀ is 21.2, and 1/ε∞ − 1/ε₀, as a mean over directions, is 0.0714. The longitudinal polar modes that screen most lie between 16 and 63 meV. One mean stands for them only roughly.", "Electrons, at the zone-boundary point k = (0.5, 0.5, 0.5): the conductivity mass is 2.0, and α uses ⟨√m⟩² = 2.4. Summed over the polar modes, α is 2.22, and with a mean phonon of 38 meV the length √(ħ/2mω) is 6.5 Å. The polaron is bound by 86.4 meV, and its mass is 3.5. With the band's anisotropy, the coupling is taken to add to the polaron's mass as α = 2.79 would in a round band. By direction and band, the masses run from about 0.88 to 5.1 or more, so one mass stands for them only roughly. Another valley at a point near k = (0, 0, 0.35), 0.06 eV further from the gap, is left out.", "Holes, at the zone-boundary point k = (0.5, 0.5, 0.5): the conductivity mass is 1.2, and α uses ⟨√m⟩² = 1.3. Summed over the polar modes, α is 1.62, and with a mean phonon of 38 meV the length √(ħ/2mω) is 8.9 Å. The polaron is bound by 62.2 meV, and its mass is 1.7.", "With so narrow a calculated gap, ε∞ and a light band's mass can be far off, and the polarons' values with them."]}, "run_times": {"this_property": ["r²SCAN DFPT Γ-point phonons, permittivity and Born charges with their ground state (24 atoms, 72 k-points, further k-points of its own for the field's response): 3.7 min on 16 vCPUs (AMD EPYC).", "r²SCAN single point with band energies (24 atoms, 24 k-points, bands at 56 k-points): 27 s on 16 vCPUs (AMD EPYC).", "r²SCAN single point with band energies, 4 runs (24 atoms, 24 k-points): from 29 s (bands at 14 k-points) to 47 s (bands at 17 k-points) on 4 vCPUs (AMD EPYC), summing to 2.3 min.", "Together these used 76 vCPU-minutes."]}}